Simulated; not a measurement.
{"formula": "FeRh5Pt4", "space_group": "P4/mmm", "property": "magnetic moments under pressure", "method": {"name": "r²SCAN, from cells of slightly less and more volume with the shape and atoms relaxed, at 0 K", "program": "dft", "known_error": "In our tests of r²SCAN on three strongly magnetic metals, the net moment's fall with pressure was within 12% of the measured one in two of them, but three times too small in YFe₂, and in 29 crystals whose d ln m/d ln V was 1 or more, another meta-GGA found no magnetic order in half, and typically differed by a factor of two in the rest."}, "notes": ["The values leave out spin–orbit coupling.", "The remaining notes are on the crystal's structure and ground state.", "r²SCAN puts the magnetic metals Cr, Fe and Co too low in energy beside many of their compounds, so one that has been made can seem unstable, most of all where that element is among its competing phases.", "r²SCAN can give a metal moments that are too large, or that the real one lacks, and can choose the wrong order."], "caution": "The crystal's structure or ground state is in some doubt; see the notes after the results.", "values": {"log_moment_slope_with_log_volume": 1.5, "hydrostatic_bulk_modulus_GPa": 261}, "structure": {"cell": {"a": 2.74, "c": 18.94}, "sites": [["Fe", "1a", 0, 0, 0], ["Rh", "1d", 0.5, 0.5, 0.5], ["Rh", "2h", 0.5, 0.5, 0.0892], ["Rh", "2h", 0.5, 0.5, 0.2963], ["Pt", "2g", 0, 0, 0.1944], ["Pt", "2g", 0, 0, 0.3979]], "relaxed_in": "r²SCAN", "starting_structure": "a calculated one from the Alexandria database"}, "ground_state": {"method": "r²SCAN", "program": "dft", "energy_above_hull_meV_per_atom": 76, "magnetic_order": "antiferromagnetic"}, "notes_on_the_results": {"notes": ["With 2% less and more volume (steps of 0.02 in ln V), and the shape and atoms relaxed, in the same magnetic order, the pressure changes by +5.49 and −4.94 GPa, which is a bulk modulus of 261 GPa. Each 1% of volume changes a by 0.33% and c by 0.33%.", "The integral of the spin density's size, which is 0.43 μB per atom, changes by −2.68% when squeezed and by +3.30% when stretched, so d ln m/d ln V is 1.50.", "The remaining notes are on the crystal's structure and ground state.", "In its magnetic order, a distortion shifts atoms by up to 0.03 Å, which is averaged out in the structure that is given."]}, "run_times": {"this_property": ["r²SCAN relaxation in a fixed cell, 6 runs (40 atoms, 160 k-points, spin-polarised): from 3.0 min (1 step) to 8.1 min (4 steps) on 16 vCPUs (Intel Xeon), summing to 33 min."]}}